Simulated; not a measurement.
{"formula": "Ar", "space_group": "P6_3/mmc", "property": "effective masses", "method": {"name": "r²SCAN+rVV10 without spin–orbit coupling or phonons, as the bare bands' conductivity masses, averaged over each edge's carriers at 300 K", "program": "The DFT code and BoltzTraP2 26.3.1"}, "notes": ["A carrier's mass is the harmonic mean over directions.", "The distance to the next band is the least at one k-point, among the states within 0.1 eV of the edge.", "The remaining notes are on the crystal's structure and ground state.", "In a crystal of molecules, the gap in r²SCAN+rVV10 was typically 35 to 45% narrower than by G₀W₀ in our tests."], "caution": "Some of these results are doubtful; see the notes after them.", "structure": {"cell": {"a": 3.666, "c": 5.987}, "sites": [["Ar", "2c", "1/3", "2/3", 0.25]], "relaxed_in": "r²SCAN+rVV10", "starting_structure": "a calculated one from the Materials Project"}, "values": {"electron_mass_mₑ": 0.55, "electron_density_of_states_mass_mₑ": 0.55, "effective_density_of_conduction_states_at_300_K_per_cm3": 1e+19, "conduction_bottom_at": "Γ", "distance_to_the_next_conduction_band_eV": 2.7, "hole_mass_mₑ": 6.9, "hole_masses_by_direction_mₑ": {"in the ab plane": 7.0, "along c": 6.6}, "hole_density_of_states_mass_mₑ": 14, "effective_density_of_valence_states_at_300_K_per_cm3": 1.3e+21, "valence_top_at": "Γ", "distance_to_the_next_valence_band_eV": 0.0}, "measured": ["Measured on Ar (solid, Fm-3m): electron mass 0.5 m_e (from Wannier series of Xe impurity, impurity exciton spectra).", "Measured on Ar (solid, Fm-3m): electron mass 0.45 m_e (from Wannier series of methyl iodide impurity, impurity absorption spectra)."], "ground_state": {"method": "r²SCAN+rVV10", "program": "dft", "energy_above_hull_meV_per_atom": 0, "magnetic_order": "none"}, "notes_on_the_results": {"notes": ["Three bands meet at the valence top, to within 5 meV."], "on_the_method": {"known_error": "We have no test on crystals of molecules or on bands as narrow as its holes', whose masses depend strongly on the functional, and whose real carriers often hop as small polarons."}}, "run_times": {"this_property": ["r²SCAN+rVV10 single point with band energies, 5 runs (2 atoms, 196 k-points): from 3 s (bands at 124 k-points) to 7 s (bands at 320 k-points) on 4 vCPUs (Intel Xeon), summing to 24 s.", "BoltzTraP2, band interpolation and Boltzmann transport (2 atoms, 6 bands, 218 irreducible k-points): 6 s on 4 vCPUs (AMD EPYC).", "Together these used 2.0 vCPU-minutes."]}}